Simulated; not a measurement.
{"formula": "Au3In4", "space_group": "C2/m", "property": "Bader charges", "method": {"name": "r²SCAN, with Bader's analysis of the density", "program": "our DFT code", "known_error": "In our tests on over 100 crystals, our DFT code's and VASP's mean charges of an element differed by 0.01 e in the median, and by about 0.3 e at most, in perchlorates, where our DFT code's match a calculation with all the electrons."}, "notes": ["Sites are numbered by element in the order of the structure's list, and are given only where an element's atoms differ by 0.05 e or more.", "A Bader charge is not an oxidation state: in a salt it's usually smaller, and in an alloy it also counts how the atoms share the space.", "Our own script averages the atoms' charges, and gives any maximum of the density on a bond between two like atoms of a non-metal or metalloid to those atoms.", "Electrons between the atoms, as in an electride, count as an atom's unless the density has a maximum there.", "The values leave out spin–orbit coupling."], "values": {"mean_charges_e": {"Au": -0.87, "In": 0.65}, "charges_of_unlike_sites_e": {"Au1": -0.72, "Au2": -0.94, "In1": 0.59, "In2": 0.71}, "mean_basin_volumes_Å3": {"Au": 25.2, "In": 21.2}}, "structure": {"cell": {"a": 7.676, "b": 4.42, "c": 9.79, "beta": 104.9}, "sites": [["Au", "2a", 0, 0, 0], ["Au", "4i", 0.0974, 0, 0.2925], ["In", "4i", 0.1986, 0, 0.5962], ["In", "4i", 0.3804, 0, 0.1429]], "relaxed_in": "r²SCAN", "starting_structure": "a calculated one from the Alexandria database"}, "ground_state": {"method": "r²SCAN", "program": "our DFT code", "energy_above_hull_meV_per_atom": 1, "magnetic_order": "none"}, "notes_on_the_results": {"notes": ["The remaining notes are on the crystal's structure and ground state.", "The crystal's structure is within 0.1 Å of space group R-3m."]}, "run_times": {"this_property": ["Our DFT code, r²SCAN single point with Bader charges (7 atoms, 605 k-points): 10 s on 16 vCPUs (AMD EPYC)."]}}